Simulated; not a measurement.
{"series": "Ir(acac)(CO)2* → Ir(acac)(CO)* + CO* (acac is acetylacetonate, C5H7O2), on the clean faces of conductors", "what_changes": "the face", "about": "These values are gathered from the members' own records, and the series may have further members that aren't given here. A pair of members is compared in the methods that have both. The methods disagree on it if two put it in opposite orders, each by more than any stated margin, and it's otherwise too close to tell if one is within that margin. Signs are counted likewise. A percentage is null where the mean size is within the margin. Agreement between methods doesn't show that they're right.", "quantities": [{"quantity": "the reaction's energy, in eV", "methods_and_checks": ["Plane-wave PAW DFT. rev-vdW-DF2 made the structures and vibrations, from starts that learned potentials proposed, and r²SCAN+rVV10, optB88-vdW and RPBE are single points on those structures. optB88-vdW is close kin to rev-vdW-DF2, so their agreement shows little, and RPBE has no dispersion, so it binds large fragments too weakly. A star marks what is adsorbed. Each fragment is alone in its cell on a clean face, where a film that grows is crowded and rough. Energies are electronic, with no zero-point energy unless they say so. Against 9 binding energies of H, O and small molecules on Ru, Rh and Ir, derived from measurements, the mean absolute error was 0.33 eV (29% of the mean size) in rev-vdW-DF2, 0.49 (43%) in r²SCAN+rVV10, 0.33 (29%) in optB88-vdW and 0.29 (25%) in RPBE. In rev-vdW-DF2, all of them were too strong. RPBE's error is mostly that of NH₃ and two alkanes, which it binds too weakly or not at all. In rev-vdW-DF2, 7 differences between them of over 0.2 eV (0.61 on average) were 25% off, and 100% had the right sign. So rev-vdW-DF2 missed our pass mark (0.2 eV and 25%, with differences under 50% off and 85% right in sign). Trends between faces are barely tested. No measured case had a halogen, a precursor or a large ligand, or was on Mo or a compound. In all 26 whole reactions that were checked against tabulated enthalpies (of metal halides, carbonyls and RuO₄), all four methods put the way from the gaseous precursor to the film too far uphill, by a mean 1.6 to 1.9 eV a molecule (47% to 57% of the mean size). Their spread doesn't show this error, and how it's shared among the steps is unknown."], "members": [{"member": "Ir(100)", "rev-vdW-DF2": -0.73, "r²SCAN+rVV10": -0.86, "optB88-vdW": -0.69, "RPBE": -0.72}, {"member": "Ir(111)", "rev-vdW-DF2": -0.07, "r²SCAN+rVV10": -0.07, "optB88-vdW": -0.08, "RPBE": -0.33}, {"member": "Ir(211)", "rev-vdW-DF2": -0.58, "r²SCAN+rVV10": -0.63, "optB88-vdW": -0.56, "RPBE": -0.76}, {"member": "IrAl(110)", "rev-vdW-DF2": -0.54, "r²SCAN+rVV10": -0.71, "optB88-vdW": -0.46, "RPBE": -0.02}, {"member": "IrSi(011)", "rev-vdW-DF2": -0.99, "r²SCAN+rVV10": -1.09, "optB88-vdW": -0.87, "RPBE": -0.73}], "agreement": {"margin": 0.05, "all methods but RPBE": {"on_each_member's_sign": {"agree": 5, "disagree": 0}, "on_each_pair's_order": {"agree": 9, "disagree": 1}}, "all methods": {"on_each_member's_sign": {"agree": 4, "disagree": 0, "too_close_to_tell": 1}, "on_each_pair's_order": {"agree": 5, "disagree": 2, "too_close_to_tell": 3}}, "r²SCAN+rVV10 against rev-vdW-DF2": {"on_each_member's_sign": {"agree": 5, "disagree": 0}, "on_each_pair's_order": {"agree": 9, "disagree": 0, "too_close_to_tell": 1}, "mean_difference": -0.09, "mean_absolute_difference_as_percent_of_the_mean_size": 15.5, "mean_absolute_difference_in_changes_between_members_as_percent_of_their_mean_size": 20.7}, "optB88-vdW against rev-vdW-DF2": {"on_each_member's_sign": {"agree": 5, "disagree": 0}, "on_each_pair's_order": {"agree": 9, "disagree": 0, "too_close_to_tell": 1}, "mean_difference": 0.05, "mean_absolute_difference_as_percent_of_the_mean_size": 9.3, "mean_absolute_difference_in_changes_between_members_as_percent_of_their_mean_size": 15.8}, "RPBE against rev-vdW-DF2": {"on_each_member's_sign": {"agree": 4, "disagree": 0, "too_close_to_tell": 1}, "on_each_pair's_order": {"agree": 5, "disagree": 1, "too_close_to_tell": 4}, "mean_difference": 0.07, "mean_absolute_difference_as_percent_of_the_mean_size": 42.3, "mean_absolute_difference_in_changes_between_members_as_percent_of_their_mean_size": 98.5}}}, {"quantity": "the barrier, as the rise from the reactants to the highest of them, the top and the products, in eV", "methods_and_checks": ["Plane-wave PAW DFT. rev-vdW-DF2 made the structures and vibrations, from starts that learned potentials proposed, and r²SCAN+rVV10, optB88-vdW and RPBE are single points on those structures. optB88-vdW is close kin to rev-vdW-DF2, so their agreement shows little, and RPBE has no dispersion, so it binds large fragments too weakly. A star marks what is adsorbed. Each fragment is alone in its cell on a clean face, where a film that grows is crowded and rough. Energies are electronic, with no zero-point energy unless they say so. Against 15 barriers of small molecules on Ru, Rh, Ir and NiAl, derived from measurements (three are those of functionals that match molecular beams, one of them RPBE), the mean absolute error was 0.41 eV (46% of the mean size) in rev-vdW-DF2, 0.50 (55%) in r²SCAN+rVV10, 0.35 (39%) in optB88-vdW and 0.16 (18%) in RPBE. On average rev-vdW-DF2 put the 7 from the gas 0.56 eV (77%) too low, the 5 splittings on the surface 0.29 eV (31%) too low and the 3 recombinations 0.28 eV (22%) too high. In rev-vdW-DF2, 29 differences between them of over 0.2 eV (0.87 on average) were 58% off, and 86% had the right sign. So rev-vdW-DF2 missed our pass mark (0.2 eV and 25%, with differences under 50% off and 85% right in sign). RPBE met it. Trends between faces are barely tested. No measured case had a halogen, a precursor or a large ligand, or was on Mo or a silicide. In all 26 whole reactions that were checked against tabulated enthalpies (of metal halides, carbonyls and RuO₄), all four methods put the way from the gaseous precursor to the film too far uphill, by a mean 1.6 to 1.9 eV a molecule (47% to 57% of the mean size). Their spread doesn't show this error, and how it's shared among the steps is unknown."], "members": [{"member": "Ir(100)", "note": "On PET-MAD the molecule broke as it landed in 39 of 112 tries, so it probably also has a faster way to split than this one.", "rev-vdW-DF2": 0.07, "r²SCAN+rVV10": 0.09, "optB88-vdW": 0.0, "RPBE": 0.0}, {"member": "Ir(111)", "rev-vdW-DF2": 0.42, "r²SCAN+rVV10": 0.35, "optB88-vdW": 0.45, "RPBE": 0.79}, {"member": "Ir(211)", "rev-vdW-DF2": 0.02, "r²SCAN+rVV10": 0.0, "optB88-vdW": 0.01, "RPBE": 0.0}, {"member": "IrAl(110)", "rev-vdW-DF2": 0.53, "r²SCAN+rVV10": 0.53, "optB88-vdW": 0.49, "RPBE": 0.42}, {"member": "IrSi(011)", "note": "On a rigid slab the saddle has no imaginary mode, so its lowest one is left out of the rates.", "rev-vdW-DF2": 0.46, "r²SCAN+rVV10": 0.63, "optB88-vdW": 0.34, "RPBE": 0.1}], "agreement": {"margin": 0.05, "all methods but RPBE": {"on_each_member's_sign": {"agree": 3, "disagree": 0, "too_close_to_tell": 2}, "on_each_pair's_order": {"agree": 6, "disagree": 2, "too_close_to_tell": 2}}, "all methods": {"on_each_member's_sign": {"agree": 3, "disagree": 0, "too_close_to_tell": 2}, "on_each_pair's_order": {"agree": 6, "disagree": 3, "too_close_to_tell": 1}}, "r²SCAN+rVV10 against rev-vdW-DF2": {"on_each_member's_sign": {"agree": 4, "disagree": 0, "too_close_to_tell": 1}, "on_each_pair's_order": {"agree": 7, "disagree": 1, "too_close_to_tell": 2}, "mean_difference": 0.02, "mean_absolute_difference_as_percent_of_the_mean_size": 18.7, "mean_absolute_difference_in_changes_between_members_as_percent_of_their_mean_size": 36.9}, "optB88-vdW against rev-vdW-DF2": {"on_each_member's_sign": {"agree": 3, "disagree": 0, "too_close_to_tell": 2}, "on_each_pair's_order": {"agree": 7, "disagree": 0, "too_close_to_tell": 3}, "mean_difference": -0.042, "mean_absolute_difference_as_percent_of_the_mean_size": 18.0, "mean_absolute_difference_in_changes_between_members_as_percent_of_their_mean_size": 25.5}, "RPBE against rev-vdW-DF2": {"on_each_member's_sign": {"agree": 3, "disagree": 0, "too_close_to_tell": 2}, "on_each_pair's_order": {"agree": 7, "disagree": 1, "too_close_to_tell": 2}, "mean_difference": -0.038, "mean_absolute_difference_as_percent_of_the_mean_size": 62.0, "mean_absolute_difference_in_changes_between_members_as_percent_of_their_mean_size": 109.9}}}]}